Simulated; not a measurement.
{"formula": "Ni6MnO8", "space_group": "Fm-3m", "property": "band gap and magnetic moments under pressure", "method": {"name": "r²SCAN+U (U = 2.4 eV on Ni and 1.7 eV on Mn), from cells of slightly less and more volume with the shape and atoms relaxed, at 0 K", "program": "dft", "known_error": "In our tests of r²SCAN on nine mostly stiff crystals without moments, the gap's dE/d ln V was on average 1.0 eV from the measured one and its dE/dP 7 meV per GPa, though a soft crystal's error per GPa can be many times that, and those tests say nothing of a magnet's slopes."}, "notes": ["The remaining notes are on the crystal's structure and ground state.", "In our tests on oxides, the gap in r²SCAN with a U missed measured ones by 0.5 eV on average, and was about as often too wide as too narrow.", "r²SCAN+U can choose the wrong magnetic order, or give one to a crystal that really has none."], "caution": "The crystal's structure or ground state is in some doubt; see the notes after the results.", "structure": {"cell": {"a": 8.333}, "sites": [["Ni", "24d", 0, 0.25, 0.25], ["Mn", "4a", 0, 0, 0], ["O", "8c", 0.25, 0.25, 0.25], ["O", "24e", 0.2287, 0, 0]], "relaxed_in": "r²SCAN+U (U = 2.4 eV on Ni and 1.7 eV on Mn)", "starting_structure": "a measured one from the Crystallography Open Database"}, "values": {"gap_slope_with_pressure_meV_per_GPa": -6.3, "gap_slope_with_log_volume_eV": 1.17, "least_direct_gap_slope_with_log_volume_eV": 1.86, "log_moment_slope_with_log_volume": 0.16, "hydrostatic_bulk_modulus_GPa": 185}, "ground_state": {"method": "r²SCAN+U", "program": "dft", "energy_above_hull_meV_per_atom": 1, "band_gap_eV": 2.36, "magnetic_order": "ferrimagnetic", "kind_of_order_is_decided_in_this_method": false}, "notes_on_the_results": {"notes": ["With 2% less and more volume (steps of 0.02 in ln V), and the shape and atoms relaxed, in the same magnetic order, the pressure changes by +3.86 and −3.54 GPa, which is a bulk modulus of 185 GPa.", "The r²SCAN+U gap changes by −25 meV when squeezed and by +22 meV when stretched, so dE/d ln V is 1.17 eV and dE/dP is −6.3 meV per GPa.", "The least direct gap changes by −38 meV when squeezed and by +36 meV when stretched, so its dE/d ln V is 1.86 eV and its dE/dP is −10.0 meV per GPa.", "The integral of the spin density's size, which is 0.94 μB per atom, changes by −0.33% when squeezed and by +0.32% when stretched, so d ln m/d ln V is 0.16. The net moment doesn't change.", "The remaining notes are on the crystal's structure and ground state.", "The magnetic order is undecided, since most of the net moment is that of Mn spins, alone or in chains or layers, on which the other spins' couplings largely cancel, and no order was obtained that differs only in that these alternate.", "In its magnetic order, a distortion strains the crystal by up to 0.3%, which is averaged out in the structure that is given."]}, "run_times": {"this_property": ["r²SCAN+U relaxation in a fixed cell, 5 runs (15 atoms, 7×7×7 k-mesh, spin-polarised): from 12 s (1 step) to 18 s (3 steps) on 16 vCPUs (AMD EPYC), summing to 76 s.", "r²SCAN+U single point with band energies, 3 runs (15 atoms, 7×7×7 k-mesh, bands at 38 k-points, spin-polarised): 10 to 11 s each on 16 vCPUs (AMD EPYC), summing to 31 s.", "Together these used 29 vCPU-minutes."]}}